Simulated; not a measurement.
{"formula": "TlNpI6", "space_group": "C2/m", "property": "magnetic ground state among collinear orders", "method": {"name": "r²SCAN+rVV10", "program": "dft", "known_error": "On compounds of Ce, Yb and the actinides in our tests, it told rightly whether a magnet has a net moment or is an antiferromagnet in 29 of 41, and gave moments to 30 of 43 that have no magnetic order."}, "notes": ["The moments are spins alone, and a site's is that within a sphere whose radius is about 0.4 of its atom's shortest bond.", "A label such as I1 counts that element's sites, in the structure's order.", "A partly filled 5f shell has several states in r²SCAN, and a calculation can end in one that is up to 0.1 eV per atom above the lowest, with another gap and another ranking of the magnetic orders.", "The moments on neptunium are the spins alone, without the orbital moment, which opposes the spin and is usually as large or larger. The real moments on neptunium, and their order, may be quite different, or they may vanish.", "The fillings of the 5f orbitals in these states weren't compared, so some of the difference between them may not be a coupling of the spins."], "caution": "Some of these results are doubtful; see the notes after them.", "structure": {"cell": {"a": 7.986, "b": 12.225, "c": 7.593, "beta": 106.15}, "sites": [["Tl", "2a", 0, 0, 0], ["Np", "2d", 0, 0.5, 0.5], ["I", "4i", 0.2316, 0, 0.6949], ["I", "8j", 0.1906, 0.3302, 0.7508]], "relaxed_in": "r²SCAN+rVV10", "starting_structure": "a calculated one from the Alexandria database"}, "values": {"magnetic_order": "antiferromagnetic", "kind_of_order_is_decided_in_this_method": true, "net_moment_μB_per_formula_unit": 0.0, "site_moments_μB": {"Np": [2.87, -2.87], "I1": [0.1, -0.1], "I2": [0.11, -0.11]}, "list_of_orders": [{"order": "the ground state's order (spins opposed in none of the Np–Np pairs at 7.34 Å and all at 7.51 Å)", "energy_meV_per_magnetic_atom": -26}, {"order": "spins opposed in all of the Np–Np pairs at 7.34 Å and all at 7.51 Å", "energy_meV_per_magnetic_atom": -17.1}, {"order": "spins opposed in 3/4 of the Np–Np pairs at 7.34 Å and all at 7.51 Å", "energy_meV_per_magnetic_atom": -10.9}, {"order": "spins opposed in 1/4 of the Np–Np pairs at 7.34 Å and all at 7.51 Å", "energy_meV_per_magnetic_atom": -8.8}, {"order": "parallel spins", "energy_meV_per_magnetic_atom": 0}]}, "ground_state": {"method": "r²SCAN+rVV10", "program": "dft", "energy_above_hull_meV_per_atom": 109}, "notes_on_the_results": {"notes": ["By their coarse meshes of k-points, the list's energies can be several meV off.", "Spins are parallel out to 7.30 Å, and opposed in all of the Np–Np pairs at 7.59 Å and in none at 7.99 Å. The spins form alternating (001) layers, 7.3 Å apart. With its spins parallel, the net moment is 2.00 μB per formula unit, which counts the spin outside the spheres too.", "This is the lowest state found from 13 collinear starts. The list's distances and energies, per Np, are from rougher runs with fewer k-points, on the structure relaxed from parallel spins. With the two compared states relaxed and with the full k-points, this state lies 46 meV per Np below parallel spins. The list leaves out further states, from −8.7 up.", "r²SCAN puts the filled 5f levels of neptunium too high and the empty ones too low, so the real gap may be much wider than r²SCAN's, as it was by 1.5 to 2 eV in our tests of three dioxides. The ground state leaves out spin–orbit coupling, which may narrow or close its gap.", "Its bands and formation energy have no values with spin–orbit coupling, since the further runs for that didn't find the crystal's gap again, even without the coupling.", "The sizes of their spin moments in μB with the coupling, and in brackets without it, are: Np 2.65 (2.86)."]}}